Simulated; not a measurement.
{"fragment": "NH3", "formula": "H3N", "covered_by": "NH*, 14 in the cell, or 12.5 a nm²", "face": "Mo(110)", "about": "Part of a network of reactions for the thermal atomic layer deposition of Mo on itself. The slab was cut from the crystal at rev-vdW-DF2's lattice (a = 3.149 Å), and is 6.7 Å thick, with its lowest 50% of atoms held. In rev-vdW-DF2's tests of this slab with Cl, CO and an adatom, a finer k-mesh than the energies' moved an energy of adsorption by up to 0.03 eV (1.5%), a wider cell (where the site was the same) by 0.02 eV (0.8%), and more held layers by 0.02 eV (0.9%), where the percentages are of those energies' mean size. ", "method": "Plane-wave PAW DFT in our DFT code. rev-vdW-DF2 made the structures and vibrations, from starts that learned potentials proposed, and r²SCAN+rVV10, optB88-vdW and RPBE are single points on those structures. optB88-vdW is close kin to rev-vdW-DF2, so their agreement shows little. RPBE has no dispersion, so it binds large fragments too weakly, to the slab and to each other. A star marks what is adsorbed. Energies are electronic, with no zero-point energy unless they say so. PET-MAD ran with D3 dispersion. The slab is Mo64, with its lowest 32 atoms held, in a cell of 1.12 nm² by 25 Å, with a dipole correction. Its k-mesh is 2×2 shifted for structures and 3×3 for energies, which are extrapolated from a Gaussian smearing of 0.2 eV. Each energy had a search for lower electronic states. rev-vdW-DF2's also tested for a magnet, and the other methods have spin only where it found one. In a bond or a structure the slab's atoms are marked (s) and the layer's (l), and z is from the slab's highest atom under the layer alone. Atoms count as bonded within 1.22 times the sum of their covalent radii plus 0.1 Å, and hollows of different stacking aren't told apart. Wavenumbers are with the slab held still, so by the reduced mass the stretch of a bond to one of its atoms is too low, by up to about half where that atom is much the lighter. The layer is held still too, so the stretch of a heavy atom's bond to one of its light atoms can be several times too low. The layer's copies are spectators, and whatever the equation names is added to them. Every structure has that same count, which stay whole on the slab but are arranged anew, and its energy is taken against the layer alone, as its own search arranged it, which needn't be the lowest way. What is added can squeeze the spectators into the rest of a small cell, which can cost more than on a wide face at this coverage. Only a metal atom that is added, bare or in a complex, may bond to spectators, and not if one of its ligands is their like. Any other bond to one counts as another species, and so as another step. Whether such a layer would form, or last at a process's temperature, isn't tested here.", "the_layer_alone_in_rev-vdW-DF2": {"copies_by_their_bonds": {"N to 3 Mo": 10, "N to 4 Mo": 4}}, "known_errors": ["Against 9 binding energies of H, O and small molecules on Ru, Rh and Ir, derived from measurements, the mean absolute error was 0.33 eV (29% of the mean size) in rev-vdW-DF2, 0.49 (43%) in r²SCAN+rVV10, 0.33 (29%) in optB88-vdW and 0.29 (25%) in RPBE. In rev-vdW-DF2, all of them were too strong. RPBE's error is mostly that of NH₃ and two alkanes, which it binds too weakly or not at all. In rev-vdW-DF2, 7 differences between them of over 0.2 eV (0.61 on average) were 25% off, and 100% had the right sign. So rev-vdW-DF2 missed our pass mark (0.2 eV and 25%, with differences under 50% off and 85% right in sign). Trends between faces are barely tested. No measured case had a halogen, a precursor or a large ligand, or was on Mo or a compound.", "That check is of clean faces. Among spectators only two values were checked, water's binding among O on Ru and CO's barrier to burning among O on Rh (with 0.44 of a layer, against the measured 0.5), and the mean absolute error was 0.18 eV (20% of the mean size) in rev-vdW-DF2, 0.33 (37%) in r²SCAN+rVV10, 0.18 (21%) in optB88-vdW and 0.27 (30%) in RPBE. These are too few for a pass.", "A lower arrangement may exist. A fragment that is no step's reactant has seldom had such a start.", "Of 161 random states and tops on covered faces, a search twice as long from another seed found one lower by over 0.1 eV for 29 (18%), by 1.12 eV at most, and only a higher one for 25. It found one for 1 of the 2 that had none.", "In 14 random cases with no spin in the narrower cells, VASP's r²SCAN+rVV10 gave the saddles' heights over their two ends within 0.008 eV of this program's on average (1.0% of their mean size), and 0.04 eV at worst."], "search": "The learned potential PET-MAD relaxed 56 starts, and then 32 changes to the lowest. Another learned potential relaxed the lowest again. DFT relaxed 3 of the proposed structures.", "reaction": "NH3(g) → NH3*", "its_energy_eV": {"covered": {"rev-vdW-DF2": -0.56, "r²SCAN+rVV10": -0.65, "optB88-vdW": -0.57, "RPBE": 0.09, "range": "0.74 eV, 158% of their mean size (0.09 eV without RPBE)", "signs": "differ, but only by RPBE's"}, "clean": {"rev-vdW-DF2": -1.12, "r²SCAN+rVV10": -1.21, "optB88-vdW": -1.12, "RPBE": -0.67}}, "rise_from_the_clean_face_eV": {"rev-vdW-DF2": 0.56, "r²SCAN+rVV10": 0.56, "optB88-vdW": 0.54, "RPBE": 0.76, "range": "0.22 eV, 36% of their mean size (0.02 eV without RPBE)", "signs": "agree"}, "in_rev-vdW-DF2": {"bonded": "N to 1 Mo", "bonded_on_the_clean_face": "N to 1 Mo", "bonds_to_the_slab_Å": {"N1–Mo(s)": [2.33]}, "own_bonds_Å": {"N1–H2": 1.03, "N1–H3": 1.03, "N1–H4": 1.03}, "bader_charge_e": 0.04, "bader_charges_e": {"N1": -1.04, "H2": 0.39, "H3": 0.34, "H4": 0.36}, "work_function_eV": {"the_layer_alone": 2.8, "with_it": 2.47}, "wavenumbers_cm-1": "106 153 235 293 551 577 1105 1550 1579 3280 3393 3413", "to_the_nearest_spectators_Å": ["H2–N(l) 2.15", "N1–N(l) 2.81", "N1–N(l) 2.88"], "structure_Å": "N1 0.00 0.00 2.13; H2 0.78 0.67 2.19; H3 -0.77 0.32 2.73; H4 0.33 -0.91 2.47; Mo(s) -0.67 -0.18 -0.09; N(l) 2.50 1.13 1.00; N(l) -1.57 -1.92 0.80; N(l) -2.45 0.70 0.79"}, "run_times": ["a search for a fragment's layers with the learned potential PET-MAD (100 atoms): 1,037 s on 16 vCPUs (AMD EPYC).", "anneals by molecular dynamics, and relaxations with a learned potential, and not DFT (92 atoms): 89 s on one shared H100.", "relaxations with a learned potential, and not DFT, 2 runs (92 to 96 atoms): 1 to 2 s each on one shared H100.", "rev-vdW-DF2 relaxation of a slab in our DFT code, 8 runs (92 to 96 atoms): 44 to 220 s each on 16 vCPUs (AMD EPYC).", "rev-vdW-DF2 single point on a slab in our DFT code, with a search for lower electronic states, 4 runs (92 to 96 atoms): 22 to 502 s each on 16 vCPUs (AMD EPYC).", "a search for a fragment's poses with the learned potential PET-MAD (68 atoms): 48 s on 16 vCPUs (AMD EPYC).", "a search for a fragment's poses among spectators with the learned potential PET-MAD (96 atoms): 262 s on 16 vCPUs (AMD EPYC).", "r²SCAN+rVV10 single point on a slab in our DFT code, with a search for lower electronic states, 2 runs (92 to 96 atoms): 135 to 163 s each on 16 vCPUs (AMD EPYC).", "optB88-vdW single point on a slab in our DFT code, with a search for lower electronic states, 2 runs (92 to 96 atoms): 55 to 90 s each on 16 vCPUs (AMD EPYC).", "RPBE single point on a slab in our DFT code, with a search for lower electronic states, 2 runs (92 to 96 atoms): 43 to 60 s each on 16 vCPUs (AMD EPYC).", "rev-vdW-DF2 force constants of an adsorbate by finite differences in our DFT code (96 atoms): 505 s on 16 vCPUs (AMD EPYC)."]}